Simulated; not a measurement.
{"formula": "In3AsSe3", "space_group": "Cm", "property": "piezoelectric response", "method": {"name": "r²SCAN+rVV10, from the Berry phases and stresses of strained cells, the Born charges and the vibrations at Γ, at 0 K, with the response to a field in r²SCAN", "program": "dft", "known_error": "In our tests of r²SCAN on three crystals like wurtzite, d₃₃ was 2 to 20% from the measured one, and a soft crystal's coefficients, or those whose electrons' and atoms' parts largely cancel, can be much further off."}, "notes": ["The coefficients are the independent ones of one domain, in Voigt's notation, with x along a and y in the plane of a and b. e is for a held strain, and d for a free crystal."], "caution": "The crystal's structure or ground state is in some doubt; see the notes after the results.", "values": {"largest_longitudinal_e_C_per_m2": 0.26, "largest_longitudinal_d_pC_per_N": 5.0, "largest_shear_d_pC_per_N": 9.4, "size_of_hydrostatic_d_pC_per_N": 3.4, "largest_longitudinal_g_mV_m_per_N": 52.4, "largest_thickness_coupling_k2_percent": 1.2, "largest_shear_thickness_coupling_k2_percent": 1.5, "largest_clamped_film_e31f_C_per_m2": 0.17, "largest_harvesting_figure_GPa": 0.3, "e_C_per_m2": {"e11": 0.2, "e12": 0.06, "e13": -0.06, "e15": 0.12, "e24": 0.11, "e26": 0.03, "e31": 0.14, "e32": -0.01, "e33": 0.11, "e35": -0.08}, "d_pC_per_N": {"d11": 3.2, "d12": 0.2, "d13": -0.8, "d15": 7.7, "d24": 4.7, "d26": 1.2, "d31": 2.2, "d32": -0.5, "d33": 0.5, "d35": -5.2}, "elastic_constants_GPa": {"C11": 63.5, "C12": 12.4, "C13": 17.6, "C22": 74.1, "C23": 23.3, "C33": 57.3, "C44": 21.5, "C55": 14.0, "C66": 10.9, "C15": 0.3, "C25": 3.0, "C35": -9.3, "C46": 4.5}}, "structure": {"cell": {"a": 13.842, "b": 4.151, "c": 7.222, "beta": 100.05}, "sites": [["In", "2a", 0, 0, 0], ["In", "2a", 0.2285, 0, 0.7639], ["In", "2a", 0.488, 0, 0.4961], ["As", "2a", 0.4215, 0, 0.8107], ["Se", "2a", 0.1847, 0, 0.0887], ["Se", "2a", 0.6791, 0, 0.5337], ["Se", "2a", 0.9121, 0, 0.2988]], "relaxed_in": "r²SCAN+rVV10", "starting_structure": "a calculated one from the Materials Project"}, "ground_state": {"method": "r²SCAN+rVV10", "program": "dft", "energy_above_hull_meV_per_atom": 18, "magnetic_order": "none"}, "notes_on_the_results": {"notes": ["The longitudinal e is largest in size along (x, y, z) = (0.95, 0.00, 0.31), at +0.26 C/m². Of that, −0.55 comes from the electrons with the atoms held, and +0.81 from the atoms' shifts.", "A plate's most nearly longitudinal thickness vibration has a coupling k² of up to 1.2%, with the plate's normal along (x, y, z) = (0.91, 0.00, 0.42). Along it, the static permittivity with the cell held is 10.7, and the stiffness against stretching is 56 GPa. A shear thickness vibration's k² is up to 1.5%, with the normal along (x, y, z) = (−0.96, 0.00, 0.28). Its motion is along (x, y, z) = (0.22, 0.00, 0.97), with an e of 0.17 C/m² in size and a stiffness at zero field of 20.5 GPa. The static permittivity along that normal is 10.9.", "In a film that its substrate holds in the plane, the transverse coefficient e₃₁,f, which is the charge on its faces for a stretch in the plane, is up to 0.17 C/m² in size, with the film's normal along (x, y, z) = (0.22, 0.00, 0.98). With that normal, e₃₁,f is +0.17 C/m² for a stretch along (x, y, z) = (0.98, 0.00, −0.22), against −0.03 for one across that. Of the +0.17, −0.52 comes from the electrons with the atoms held, and +0.69 from the atoms' shifts, to which the vibration at 200 cm⁻¹ (44% In, 40% Se and 16% As, by kinetic energy) gives +0.48. The harvesting figure e₃₁,f²/ε is up to 0.3 GPa, with the normal along (x, y, z) = (0.22, 0.00, 0.98), where the film's relative permittivity is 10.6.", "In size, the largest longitudinal d is 5.0 pC/N, along (x, y, z) = (0.94, 0.00, 0.34). The largest voltage coefficient g of a plate with electrodes on its faces, which is d over the free crystal's permittivity, both along its normal, is 52.4 mV m/N, along (x, y, z) = (0.94, 0.00, 0.35). The largest shear coefficient of any cut is 9.4 pC/N in size, with the field along (x, y, z) = (−0.97, 0.00, 0.23), and the shear in a plane that contains the field. The hydrostatic coefficient, which is the polarisation that an equal pressure on all sides gives, is 3.4 pC/N in size.", "The remaining notes are on the crystal's structure and ground state.", "In r²SCAN+rVV10, a gap as narrow as this crystal's is often half the real one, or less."]}, "run_times": {"this_property": ["r²SCAN+rVV10 finite-difference Γ-point phonons with their ground state, 2 runs (7 atoms): 2.6 min (200 k-points) and 7.8 min (768 k-points) on 16 vCPUs (AMD EPYC).", "r²SCAN DFPT permittivity and Born charges with their ground state (7 atoms, 200 k-points, further k-points of its own for the field's response): 80 s on 16 vCPUs (AMD EPYC).", "r²SCAN+rVV10 single point with Berry-phase polarisation, 9 runs (7 atoms, 847 k-points): 53 s to 1.9 min each on 16 vCPUs, summing to 13 min.", "Together these used 6.6 vCPU-hours."]}}